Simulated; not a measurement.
{"formula": "MnCu5Zn6", "space_group": "Immm", "property": "orbital make-up of the electronic states", "method": {"name": "r²SCAN, with Löwdin's projections of the states", "program": "our DFT code", "known_error": "In our tests on 61 crystals, our DFT code and VASP agreed within 0.05 eV on a centre and 1 point on a share nine times in ten, but another choice of orbitals often changes a share by 10 to 60% of itself, and typically moves a centre by 0.1 eV, or by 0.3 for an early metal's d and 0.7 for a metal's p."}, "notes": ["Our DFT code projects the states on free atoms' orbitals, made orthogonal by Löwdin's method, and our own script averages over energy, so counts and shares are approximate.", "A shell's centre is the mean energy of the middle 80% of its filled states, over all its element's atoms, and its marks are the means around their 10% and 90% points. Its count includes its share of the bonds, so a formally empty shell has one too.", "In our tests against measurement (in arXiv:1505.05245 and arXiv:2007.11150), r²SCAN put the d states of Zn and Cd 1.6 to 3.2 eV too high.", "Energies are from the Fermi level, and states are counted down to −12 eV, or −17 for Zn 3d. A shell may have gaps between its marks, so its centre is a mean and needn't be a level. Weight in a distant band can pull a mark far out, and the centre too.", "Densities of states are of both spins, and are converged to about 5%, except beside narrow peaks and in dips. Those at the Fermi level are averaged over about 0.1 eV, so beside a steep edge they take in its tail.", "The remaining notes are on the crystal's structure and ground state.", "r²SCAN can give a metal moments that are too large, or that the real one lacks, and can choose the wrong order."], "caution": "Some of these results are doubtful; see the notes after them.", "structure": {"cell": {"a": 3.846, "b": 6.964, "c": 11.431}, "sites": [["Mn", "2a", 0, 0, 0], ["Cu", "2d", 0.5, 0, 0.5], ["Cu", "4i", 0, 0, 0.3253], ["Cu", "4j", 0.5, 0, 0.1626], ["Zn", "4h", 0, 0.2362, 0.5], ["Zn", "8l", 0, 0.2595, 0.1681]], "relaxed_in": "r²SCAN", "starting_structure": "a calculated one from the Alexandria database"}, "values": {"filled_shells": {"Mn 3d": {"electrons_per_atom": 5.8, "centre_eV": -3.21, "lower_mark_eV": -5.0, "upper_mark_eV": -1.2}, "Cu 3d": {"electrons_per_atom": 9.8, "centre_eV": -3.45, "lower_mark_eV": -4.6, "upper_mark_eV": -2.6}, "Zn 3d": {"electrons_per_atom": 10.0, "centre_eV": -7.8, "lower_mark_eV": -8.3, "upper_mark_eV": -7.2}}, "states_at_the_fermi_level_per_eV_per_atom": 0.29, "mean_states_per_eV_per_atom_in_ranges_from_the_fermi_level": {"−1.5 to 0 eV": 0.31, "−0.3 to 0 eV": 0.29, "0 to 0.3 eV": 0.28, "0 to 1.5 eV": 0.31}, "shares_at_the_fermi_level_percent": {"Mn 3d": 19, "Cu 3d": 11, "Zn 3d": 1, "the rest": 69}, "states_at_the_fermi_level_per_eV_per_atom_of_its_element": {"Mn 3d": 0.66, "Cu 3d": 0.076, "Zn 3d": 0.007}}, "ground_state": {"method": "r²SCAN", "program": "our DFT code", "energy_above_hull_meV_per_atom": 30, "magnetic_order": "ferromagnetic"}, "notes_on_the_results": {"notes": ["Within 1.5 eV of the Fermi level the density of states, per eV and atom and averaged over about 0.1 eV, is highest (0.41) at +0.80 eV. Within 1.5 eV of the Fermi level it is lowest (0.26) at +1.30 eV.", "The rest of the states lies in shells that aren't named, such as most elements' outer s, or in no orbital, as between the atoms. At the Fermi level it is so large that the named shells are a poor description. Most metals' empty p shells aren't projected on, so their neighbours' counts and shares take in part of that weight."]}, "run_times": {"this_property": ["Our DFT code, r²SCAN single point with density of states (12 atoms, 11×11×11 k-mesh, 20×20×20 k-mesh for the density of states, spin-polarised): 3.8 min on 16 vCPUs (AMD EPYC)."]}}